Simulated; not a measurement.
{"formula": "KAg2FeV2O8", "space_group": "P-3", "property": "orbital make-up of the electronic states", "method": {"name": "r²SCAN+U (U = 2.5 eV on Fe and 1 eV on V), with Löwdin's projections of the states", "program": "our DFT code", "known_error": "In our tests on eleven compounds of Cr to Ni, VASP's U, which acts on other orbitals than our DFT code's, gave the d states 1 to 9 points more of the valence edge, in one made the lowest empty state another band's, and moved the d states' centre up by up to 0.4 eV and the anion's p down by up to 0.6 in the five where those were compared, while another choice of orbitals often changes a share by 10 to 60% of itself."}, "notes": ["Our DFT code projects the states on free atoms' orbitals, made orthogonal by Löwdin's method, and our own script averages over energy, so counts and shares are approximate.", "A shell's centre is the mean energy of the middle 80% of its filled states, over all its element's atoms, and its marks are the means around their 10% and 90% points. Its count includes its share of the bonds, so a formally empty shell has one too.", "What a shell has below the lowest energy that is counted, as in the 2s bands of N, O and F, is left out, so its count can be short.", "Energies are from the valence-band top, and states are counted down to −12 eV, or −17 for K 3p. A shell may have gaps between its marks, so its centre is a mean and needn't be a level. Weight in a distant band can pull a mark far out, and the centre too.", "The U lowers the filled states of the shell that it acts on and raises the empty ones, so these figures depend on its size.", "The shares of the highest filled and the lowest empty state are means over any states that are degenerate with them. Those within 0.3 eV can differ, since a flatter band nearby can outweigh that state.", "The rest of the states lies in shells that aren't named, such as most elements' outer s, or in no orbital, as between the atoms. Most metals' empty p shells aren't projected on, so their neighbours' counts and shares take in part of that weight.", "The remaining notes are on the crystal's structure and ground state.", "In our tests on oxides, the gap in r²SCAN with a U missed measured ones by 0.5 eV on average, and was about as often too wide as too narrow.", "r²SCAN+U can choose the wrong magnetic order, or give one to a crystal that really has none."], "structure": {"cell": {"a": 5.471, "c": 7.291}, "sites": [["K", "1a", 0, 0, 0], ["Ag", "2d", "1/3", "2/3", 0.2806], ["Fe", "1b", 0, 0, 0.5], ["V", "2d", "1/3", "2/3", 0.7365], ["O", "2d", "1/3", "2/3", 0.9629], ["O", "6g", 0.0824, 0.3308, 0.6614]], "relaxed_in": "r²SCAN+U (U = 2.5 eV on Fe and 1 eV on V)", "starting_structure": "a calculated one from the Materials Project"}, "values": {"filled_shells": {"K 3p": {"electrons_per_atom": 6.0, "centre_eV": -11.91, "lower_mark_eV": -12.0, "upper_mark_eV": -11.9}, "Ag 4d": {"electrons_per_atom": 9.8, "centre_eV": -1.43, "lower_mark_eV": -3.5, "upper_mark_eV": -0.3}, "Fe 3d": {"electrons_per_atom": 5.6, "centre_eV": -6.18, "lower_mark_eV": -7.2, "upper_mark_eV": -2.3}, "V 3d": {"electrons_per_atom": 3.0, "centre_eV": -3.65, "lower_mark_eV": -4.9, "upper_mark_eV": -1.4}, "O 2p": {"electrons_per_atom": 4.9, "centre_eV": -2.86, "lower_mark_eV": -4.8, "upper_mark_eV": -0.6}}, "shares_within_0.3_eV_of_the_valence_band_top_percent": {"Ag 4d": 53, "O 2p": 42, "V 3d": 2, "Fe 3d": 1, "the rest": 3}, "shares_within_0.3_eV_of_the_conduction_band_bottom_percent": {"Fe 3d": 78, "V 3d": 12, "O 2p": 8, "Ag 4d": 1, "the rest": 2}, "shares_of_the_highest_filled_state_percent": {"Ag 4d": 49, "O 2p": 47, "Fe 3d": 2, "V 3d": 1, "the rest": 2}, "shares_of_the_lowest_empty_state_percent": {"Fe 3d": 75, "V 3d": 18, "O 2p": 4, "the rest": 3}}, "ground_state": {"method": "r²SCAN+U", "program": "our DFT code", "energy_above_hull_meV_per_atom": 0, "magnetic_order": "antiferromagnetic"}, "notes_on_the_results": {"notes": ["The highest energy at which K 3p holds most of the states is −11.87 eV, and the next band begins 4.65 eV above that."]}, "run_times": {"this_property": ["Our DFT code, r²SCAN+U single point with density of states (28 atoms, 96 k-points, 588-point k-mesh for the density of states, spin-polarised): 3.2 min on 16 vCPUs (AMD EPYC)."]}}